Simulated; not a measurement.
{"reaction": "Ti(NHMe)(OMe)3 → Ti(OMe)3 + NHMe", "what": "Loss of NHMe from trimethoxo(methylamido)titanium as a radical, in the gas", "ligands": {"NHMe": "methylamido", "OMe": "methoxo"}, "about": "Each species is calculated as one uncharged molecule in vacuum, in its lowest form found, whatever its form in a real solid, liquid or vapour. Molecules are chosen to fill series, and some have never been made.", "series": ["Loss of NHMe from M(NHMe)(OMe)3 as a radical, in the gas", "Loss of X from Ti(OMe)3X as a radical, in the gas", "Loss of NHMe from Ti(NHMe)Z3 as a radical, in the gas"], "method": {"program": "The DFT code, in Gaussian basis sets, with all electrons and scalar relativity (X2C).", "structures": "Shapes, conformers and spins were searched with the learned potential OrbMol-v2. The lowest few of each spin were then relaxed in PBE0-D3(BJ), which also gave the harmonic vibrations. That used x2c-TZVPPall on C and H, and the energies' basis on other atoms.", "energies": "Single points on those structures, each with a search for lower electronic states, in x2c-TZVPPall (quadruple zeta from K on) with added diffuse functions, and with no counterpoise correction. Open shells are unrestricted, and so is a singlet where that lowers it. Each species has the spin that is lowest in ωB97M-V, which is the main method. ωB97M(2) is a double hybrid. Its second-order term can fail badly for a partly filled d shell, above all in the first row.", "CCSD(T)": "On restricted Hartree–Fock orbitals, in x2c-TZVPPall, plus MP2's change on going to x2c-QZVPPall with added diffuse functions. Hf to Hg instead have cc-pwCVTZ-PP and cc-pwCVQZ-PP, with core potentials. The valence is correlated, with any shells just under it, and the rest is frozen. It isn't extrapolated to a complete basis.", "thermal_terms": "An ideal gas at 1 bar, of rigid rotors with PBE0-D3(BJ)'s unscaled harmonic vibrations. The entropy of modes under about 100 cm⁻¹ is damped by Grimme's formula. Only one conformer counts, so entropies and free energies of floppy molecules are rough. All the methods share these terms, and the spin–orbit shift.", "charges_and_bond_orders": "Intrinsic charges and spin populations come from the DFT code's own form of intrinsic atomic orbitals, and bond orders are Wiberg–Mayer indices in similar orbitals.", "spin_orbit_coupling": "Only degenerate radicals' first-order lowering is counted, from their PBE0 orbitals, or for a free atom from the DFT code's built-in PBE atom."}, "check_against_measurements": "This reaction counts as unchecked, as the check had too few cases like it. On 30 measured transition metals' bond enthalpies (nearly all to F, Cl or methyl, and none of them to Zr or Hf), ωB97M-V is off by a mean of 18 kJ/mol (4.8%), and passes the marks that were set beforehand.", "check_of_the_search": "Of 139 random reactions that were searched again, with 2.5 times the effort and other random starts, 0 of 263 species and 2 of 32 saddles came out over 4 kJ/mol lower. The largest fall in a barrier was 41 kJ/mol (13%). The reaction enthalpies moved by a mean of 0.1 kJ/mol (0.04%). That leaves out 1 whose repeat hadn't ended.", "products_less_reactants": {"enthalpy_at_298_K_kJ_per_mol": {"ωB97M-V": 296.4, "PBE0-D3(BJ)": 299.1, "r²SCAN-D4": 313.9, "ωB97M(2)": 313.8, "CCSD(T)": 317.8}, "agreement": "The 5 values agree on its sign. They span 21 kJ/mol, or 7% of ωB97M-V's.", "its_parts_kJ_per_mol": {"ωB97M-V electronic energy": 307.7, "spin–orbit shift": 0.0, "PBE0-D3(BJ) zero-point energy": -13.6, "heating to 298 K": 2.3}, "PBE0-D3(BJ)_entropy_at_298_K_J_per_mol_K": 178, "ωB97M-V_Gibbs_energy_at_1_bar_kJ_per_mol": {"298 K": 243, "500 K": 206, "700 K": 169}, "D3(BJ)_dispersion's_part_of_PBE0's_value_kJ_per_mol": 13.0}, "the_broken_bond_in_PBE0-D3(BJ)": {"ligand": "NHMe", "distances_Å": {"Ti–N": 1.885}, "bond_order": 1.03, "relaxed_force_constant_N_per_m": 331, "ligand's_intrinsic_charge_e": -0.32, "ligand's_Bader_charge_e": -0.5, "electronic_energy_to_part_the_unrelaxed_fragments_kJ_per_mol": 364, "their_relaxation_afterwards_kJ_per_mol": {"the rest": -50, "the ligand": -4}}, "ceilings_on_the_rate": {"method": "A rough ceiling, as no path was searched: the equilibrium constant, times the rate at which the two products would rejoin if every collision of hard spheres 5 Å across did so, and at most kT/h. A barrier to rejoining, a change of spin or the need to line up makes the real rate lower, perhaps by powers of ten. It's the forward rate alone, in the high-pressure limit, so a small molecule at a reactor's pressure can be far slower, and a surface far faster. The rates aren't checked against measurements, and an error of 10 kJ/mol changes one 8-fold at 300 °C. The methods share their entropies, whose error can be tenfold too, and isn't in the spread.", "200 °C": {"log10_of_the_rate_per_s": {"ωB97M-V": -13.4, "PBE0-D3(BJ)": -13.7, "r²SCAN-D4": -15.3, "ωB97M(2)": -15.3, "CCSD(T)": -15.7}, "spread_across_methods_in_powers_of_ten": 2.4, "in_ωB97M-V": {"set_by": "the products' parting", "ΔH_kJ_per_mol": 295, "log10_of_the_prefactor_of_exp(−ΔH/RT)_per_s": 19.2}}, "300 °C": {"log10_of_the_rate_per_s": {"ωB97M-V": -7.7, "PBE0-D3(BJ)": -7.9, "r²SCAN-D4": -9.3, "ωB97M(2)": -9.2, "CCSD(T)": -9.6}, "spread_across_methods_in_powers_of_ten": 1.9, "in_ωB97M-V": {"set_by": "the products' parting", "ΔH_kJ_per_mol": 294, "log10_of_the_prefactor_of_exp(−ΔH/RT)_per_s": 19.1}}, "400 °C": {"log10_of_the_rate_per_s": {"ωB97M-V": -3.7, "PBE0-D3(BJ)": -3.9, "r²SCAN-D4": -5.0, "ωB97M(2)": -5.0, "CCSD(T)": -5.3}, "spread_across_methods_in_powers_of_ten": 1.7, "in_ωB97M-V": {"set_by": "the products' parting", "ΔH_kJ_per_mol": 293, "log10_of_the_prefactor_of_exp(−ΔH/RT)_per_s": 19.0}}}, "species": [{"species": "Ti(NHMe)(OMe)3", "name": "trimethoxo(methylamido)titanium", "formula": "C4H13NO3Ti", "spin": "singlet", "starts_relaxed": {"by the learned potential": 32, "by DFT, until clearly higher": 2}, "in_PBE0-D3(BJ)": {"bonds_to_the_centre": [{"ligand": "NHMe", "count": 1, "distances_Å": {"Ti–N": 1.885}, "bond_order": 1.03, "relaxed_force_constant_N_per_m": 331, "ligand's_intrinsic_charge_e": -0.32}, {"ligand": "OMe", "count": 3, "distances_Å": {"Ti–O": 1.795}, "bond_order": 0.95, "relaxed_force_constant_N_per_m": 339, "ligand's_intrinsic_charge_e": -0.39}], "angles_degrees": {"N–Ti–O": [107, 109], "O–Ti–O": [106, 110, 115]}, "centre's_charge_e": {"intrinsic": 1.47, "Bader": 2.27}, "dipole_moment_D": 0.55, "highest_filled_level_eV": -6.52, "orbital_gap_eV": 5.9, "zero_point_energy_kJ_per_mol": 468.0, "entropy_at_298_K_J_per_mol_K": 535, "strongest_harmonic_infrared_bands_[cm⁻¹,km/mol]": [[624, 227], [1170, 247], [1190, 360], [1199, 577], [3002, 423]], "atoms_Å": "Ti 0.000 0.000 0.000; C -2.680 -0.740 1.138; N -1.878 -0.120 0.110; H -3.361 -0.029 1.621; H -2.032 -1.148 1.917; H -3.281 -1.571 0.752; H -2.435 0.234 -0.657; C 1.638 -1.946 1.664; O 0.720 -1.471 0.734; H 2.057 -1.128 2.260; H 1.154 -2.656 2.343; H 2.460 -2.464 1.160; C 0.175 2.498 1.730; O 0.566 1.386 0.994; H 0.620 2.467 2.730; H 0.508 3.418 1.239; H -0.915 2.541 1.839; C 1.276 0.443 -2.791; O 0.414 0.269 -1.718; H 1.909 1.325 -2.645; H 0.701 0.583 -3.712; H 1.923 -0.430 -2.922"}}, {"species": "Ti(OMe)3", "name": "trimethoxotitanium", "formula": "C3H9O3Ti", "spin": "doublet", "⟨S²⟩_in_ωB97M-V": 0.752, "starts_relaxed": {"by the learned potential": 32, "by DFT, until clearly higher": 1}, "in_PBE0-D3(BJ)": {"bonds_to_the_centre": [{"ligand": "OMe", "count": 3, "distances_Å": {"Ti–O": 1.791}, "bond_order": 0.95, "relaxed_force_constant_N_per_m": 405, "ligand's_intrinsic_charge_e": -0.42}], "angles_degrees": {"O–Ti–O": [120]}, "centre's_charge_e": {"intrinsic": 1.25, "Bader": 1.92}, "centre's_intrinsic_spin_population": 1.07, "dipole_moment_D": 0.03, "highest_filled_level_eV": -5.28, "orbital_gap_eV": 4.35, "zero_point_energy_kJ_per_mol": 325.9, "entropy_at_298_K_J_per_mol_K": 468, "strongest_harmonic_infrared_bands_[cm⁻¹,km/mol]": [[206, 29], [620, 308], [1226, 1595], [3004, 346], [3072, 224]], "atoms_Å": "Ti 0.000 0.000 0.000; C -2.949 -1.004 0.613; O -1.660 -0.564 0.366; H -2.949 -1.786 1.380; H -3.402 -1.415 -0.295; H -3.578 -0.181 0.968; C 1.342 -0.716 -2.787; O 0.753 -0.405 -1.573; H 0.824 -1.552 -3.268; H 2.392 -0.996 -2.649; H 1.306 0.144 -3.464; C 1.593 1.722 2.140; O 0.903 0.973 1.202; H 1.479 2.792 1.937; H 2.661 1.483 2.119; H 1.217 1.525 3.150"}}, {"species": "NHMe", "name": "methylaminyl radical", "formula": "CH4N", "smiles": "C[NH]", "spin": "doublet", "⟨S²⟩_in_ωB97M-V": 0.754}], "run_times": ["search over shapes, conformers and spins, with the learned potential OrbMol-v2, 3 runs (6 to 22 atoms): 15 to 157 s each on 4 vCPUs (AMD EPYC).", "PBE0-D3(BJ) relaxations and vibrations, in the DFT code, 2 runs (16 to 22 atoms): 177 to 431 s each on 8 vCPUs (AMD EPYC).", "single points in four functionals, with PBE0's charges and bond orders, in the DFT code, 2 runs (16 to 22 atoms): 165 to 178 s each on 8 vCPUs (AMD EPYC).", "PBE0-D3(BJ) relaxations and vibrations, in the DFT code (6 atoms): 23 s on 4 vCPUs (AMD EPYC).", "single points in four functionals, with PBE0's charges and bond orders, in the DFT code (6 atoms): 20 s on 4 vCPUs (AMD EPYC).", "CCSD(T) in a triple-zeta basis, and MP2 in a quadruple-zeta one, in the DFT code, 2 runs (16 to 22 atoms): 627 to 926 s each on 32 vCPUs (AMD EPYC).", "CCSD(T) in a triple-zeta basis, and MP2 in a quadruple-zeta one, in the DFT code, in which at least one calculation stopped for want of memory (16 atoms): 215 s on 16 vCPUs (AMD EPYC).", "CCSD(T) in a triple-zeta basis, and MP2 in a quadruple-zeta one, in the DFT code (6 atoms): 11 s on 4 vCPUs (AMD EPYC).", "PBE0-D3(BJ) single points of the two unrelaxed fragments, in the DFT code (16 atoms): 20 s on 8 vCPUs (AMD EPYC)."]}